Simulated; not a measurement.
{"formula": "Mg5IrAu2", "space_group": "Pbam", "property": "plasma frequency and Fermi velocity", "method": {"name": "r²SCAN", "program": "The DFT code and BoltzTraP2 26.3.1", "known_error": "In our tests on 28 metals, its plasma frequencies missed the measured ones by 13% in the median and were mostly too high, most of all in the magnets Fe and FeSn, at 1.7 and 2.6 times the measured."}, "notes": ["BoltzTraP2 interpolated the bands from 891 irreducible k-points. The sums over the Fermi surface are at 300 K, without spin–orbit coupling. The plasma frequency is Drude's, unscreened. All electrons are taken to have one mean free path λ, which isn't calculated. Correlations that make electrons heavier are left out."], "values": {"plasma_frequency_eV": 4.41, "rms_fermi_velocity_1e5_m_per_s": 7.74, "resistivity_times_mean_free_path_1e-16_ohm_m2": 21.2, "lowest_plasma_frequency_eV": 3.86, "highest_plasma_frequency_eV": 4.76, "resistivity_times_mean_free_path_along_best_axis_1e-16_ohm_m2": 18.5, "resistivity_times_mean_free_path_along_worst_axis_1e-16_ohm_m2": 26.7}, "structure": {"cell": {"a": 5.638, "b": 11.122, "c": 4.435}, "sites": [["Mg", "2a", 0, 0, 0], ["Mg", "4g", 0.1021, 0.2659, 0], ["Mg", "4h", 0.1707, 0.6053, 0.5], ["Ir", "2c", 0, 0.5, 0], ["Au", "4h", 0.167, 0.8635, 0.5]], "relaxed_in": "r²SCAN", "starting_structure": "a calculated one from the Alexandria database"}, "ground_state": {"method": "r²SCAN", "program": "dft", "energy_above_hull_meV_per_atom": 27, "magnetic_order": "none"}, "notes_on_the_results": {"notes": ["The plasma frequency is 4.76 eV along c, 4.56 along b and 3.86 along a, with a root mean square of 4.41. On their own k-mesh, these sums have 0.22 states per eV and atom at the Fermi level.", "The resistivity times λ is 18.5 × 10⁻¹⁶ Ω m² along c, 20.0 along b and 26.7 along a, with a harmonic mean of 21.2."]}, "run_times": {"this_property": ["r²SCAN single point with band energies, 7 runs (16 atoms, 168 k-points): from 9 s (bands at 56 k-points) to 53 s (bands at 891 k-points) on 16 vCPUs (AMD EPYC), summing to 3.5 min.", "BoltzTraP2, band interpolation and Boltzmann transport, 4 runs (16 atoms, 8 bands): from 7 s (56 irreducible k-points) to 10 s (891 irreducible k-points) on 4 vCPUs (Intel Xeon), summing to 34 s.", "Together these used 57 vCPU-minutes."]}}